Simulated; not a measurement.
{"film": "amorphous Ga–Zn oxide (Ga:Zn = 1:2)", "defect": "one added Cl", "series": "Added Cl atoms in amorphous Ga–Zn oxide (Ga:Zn = 1:2), from site to site", "method": "Plane-wave PAW DFT in our DFT code, at the one k-point (¼, ¼, ¼) and at the film's own fixed lattice. r²SCAN found the structures, with the middle of a smooth cutoff at 330 eV in the searches and then at 540 eV. HSE06, DD-PBE0 and HISS are single points at those structures, at 510 eV. DD-PBE0 has 1/ε∞ = 0.302 of exact exchange, by the film's calculated ε∞, and HISS is a double range-separated hybrid. An even number of electrons was relaxed without spin, and then tested for a lower magnetic state in r²SCAN, but not in the hybrids. \"HSE06, relaxed\" is no single point, but has each structure converged again in HSE06. At each charge DFT relaxed starting structures about the site. Where a first round of those gave a form of the wanted sort, with an even number of electrons, a learned potential proposed more. The lowest form of that sort was taken, which needn't be the lowest in the cell. Where hops were searched, it then settled, step by step, into any lower minimum that it reaches with its charge kept, either over less than 0.2 eV or, if that minimum is no hop away, by a way no higher than its lowest hop. The film wasn't annealed about it. Only the ion Cl⁻ was searched, between the film's atoms or in the place of an O that it pushes out. The first starts lay within about 3.5 Å of the chosen O, and were followed wherever they relaxed to. A formation energy has the Fermi level at the same method's conduction edge, counts Cl from ½Cl₂ at rest, and has Kumagai and Oba's correction for a charge's images. The edges are from a 2×2×2 mesh through Γ. Electrons that spread over more than a quarter of the atoms are the band's, and give no value. Atoms' charges and spins, lengths and harmonic wavenumbers are r²SCAN's, the last with all but the defect's own atoms held. A free energy adds the ideal gases, those atoms' modes and an O₂'s spin states, less the chosen O's three modes for each O of the film that those atoms include or replace, and no other change in the film's vibrations or edges. To see whether the glass itself had relaxed, each of r²SCAN's forms was undone and relaxed, which can miss a gain. A form one hop away wasn't, and may include one. It's the end of a hop that was recorded, and others may end lower. In, Ga and Zn count as bonded to O, F or N within 2.65, 2.35 and 2.5 Å, and to Cl within 0.35 more. Two anions are bonded within 2.1 Å, or 2.3 with Cl. A metal's count of O leaves out an added O₂. Its bond to O is broken or made if it passes that length by 0.15 Å on both sides. Coordinates are in Å from the middle of the defect's anions, or from the O that has most of a lone hole, as are a form's distances to the chosen site and to other forms. The film's change leaves out any atom that is added or taken out, with its bonds.", "film's_making": "The film is modelled by 7 cubic, periodic and stoichiometric cells of 156 atoms, with no surface and no hydrogen of their own. A learned potential cooled each from a melt, at 30 K/ps from 1,900 to 700 K, at no pressure. Most compositions were cooled more slowly, but those like this one then tend to crystallise. 1 more of this film's cells was dropped for beginning to crystallise. r²SCAN relaxed the cells to zero pressure, though a cube keeps a shear stress of about 1 GPa, and aged them: it put a vacancy (neutral, and +2) or a proton at each O, or a hydride beside each metal atom, relaxed, undid that and relaxed again, and kept any form that was over 0.04 eV lower with no O–O or metal–metal bond. A wider search can still find lower ones. A sputtered or ALD film isn't made so, and its structure may differ.", "known_errors": "At 30 sites of ten such defects in three compositions, r²SCAN's search was repeated with up to twice the starts and other random shakes. Of their 55 forms, 51 kept their energy within 0.05 eV. The other four differed by 0.3 to 0.5 eV (20 to 35% of r²SCAN's mean gap), two each way, so a search can miss a lower form. In cells four times as large, relaxed again in r²SCAN at the lower cutoff and with no new search, 55 formation energies moved by 0.13 eV, and 39 levels by 0.12 (root mean squares; both about 9% of that gap). Those of charged added O, of two holes and of two trapped electrons moved by up to 0.5. At the same structures, 16 r²SCAN levels differed in VASP by 0.04 eV, and 47 formation energies by 0.08 (root mean squares; 3 and 6% of that gap).", "lab_check": "No energy or level of this defect in an amorphous film was compared with a measurement, so those and their trends with composition are unchecked. In crystals, the enthalpies of making ZnCl₂, GaCl₃ and InCl₃ from their metals' oxides and Cl₂, with O₂ given off, were compared with measured ones, at 298 K and with r²SCAN's harmonic modes. HSE06's were 0.06 eV off for each Cl (a root mean square; 25% of these small enthalpies), within our bar of 0.2 eV, r²SCAN's 28%, DD-PBE0's 24% and HISS's 9%. HSE06's changes between metals were off by 12% of the measured changes, within our bar of 50%. None has dispersion, which would lower these open crystals, so errors may cancel there. HSE06's gap of amorphous InGaZnO₄ is 21% under measured ones, and DD-PBE0's and HISS's are 8 to 9% over.", "cell": {"atoms": "Ga24 Zn48 O84", "side_Å": 12.62, "film's_density_g/cm³": 5.14}, "site": "cell 7, site 107, an O that was chosen at random, apart from its cell's others", "cell's_gap_eV": {"r²SCAN": 1.58, "HSE06": 2.79, "DD-PBE0": 4.0, "HISS": 3.7, "HSE06, relaxed": 2.82}, "calculated_static_permittivity_in_the_correction": 10.6, "charges": [{"charge": "−1", "starting_structures": "45", "it_is": "a chloride ion", "its_anions": [{"atom": "Cl", "its_metals_(and_how_many_O_each_has)": "Zn at 2.35 Å (3 O), Zn at 2.42 Å (4 O), Zn at 2.55 Å (4 O)", "Bader_charge_e": -0.68}], "from_the_chosen_site_Å": 5.03, "film's_change": {"furthest_move": "O by 0.46 Å"}, "atoms_within_3.5_Å_xyz": "Cl 0.00 0.00 0.00; Zn -1.82 -0.39 -1.44; Zn 1.76 -0.09 1.66; Zn 0.99 2.22 -0.78; O 2.17 1.83 1.01; O 2.54 -1.59 0.53; O 0.24 0.06 3.05; O -2.62 1.25 -1.01; O 0.36 1.75 -2.52; Zn -1.95 2.38 0.30; O -0.74 -0.98 -2.88; Ga -1.56 0.06 2.85; O -2.12 -1.48 1.99; Zn 2.16 -2.13 -1.27; Ga 0.67 0.15 -3.28; O -0.18 3.34 0.47", "its_own_atoms'_wavenumbers_cm⁻¹": [286, 161, 124], "formation_energy_eV": {"r²SCAN": -1.86, "HSE06": -1.77, "DD-PBE0": -2.32, "HISS": -2.22, "HSE06, relaxed": -1.78}, "of_which_the_images'_correction_in_r²SCAN_eV": 0.15, "to_add_for_a_free_energy_eV": {"against": "1 bar of Cl₂", "100 °C": 0.33}}], "note_on_the_runs": "A run of rough relaxations has up to four, with the time of all and the steps of the longest.", "run_times": ["rough r²SCAN relaxations of a search, in our DFT code, 13 runs (156 to 157 atoms): 125 to 1,041 s each on 4 vCPUs (AMD EPYC, Intel Xeon).", "relaxations with a learned potential, and not DFT (157 atoms): 6 s on one shared H100.", "r²SCAN relaxation and single point, in our DFT code (157 atoms): 196 s on 8 vCPUs (AMD EPYC).", "single points in HSE06, DD-PBE0, HISS, with the search for lower states, in our DFT code (157 atoms): 39 s on one H100.", "HSE06 relaxation and single point, in our DFT code (157 atoms): 32 s on one H100.", "r²SCAN force constants by finite differences, in our DFT code, 2 runs (156 to 157 atoms): 184 to 570 s each on 8 vCPUs (AMD EPYC, Intel Xeon).", "the molecule Cl₂ in each method, with its modes, in our DFT code (2 atoms): 122 s on 8 vCPUs (AMD EPYC).", "rough r²SCAN relaxations of a search, in our DFT code (156 atoms): 7 s on one H200.", "r²SCAN relaxation and single point, in our DFT code (156 atoms): 10 s on one H200.", "single points in HSE06, DD-PBE0, HISS, with the search for lower states, in our DFT code (156 atoms): 34 s on one H200.", "HSE06 relaxation and single point, in our DFT code (156 atoms): 20 s on one H200.", "single points in r²SCAN, HSE06, DD-PBE0, HISS, with the search for lower states, in our DFT code (156 atoms): 102 s on one H200.", "single points in HSE06, with the search for lower states, in our DFT code (156 atoms): 30 s on one H200."]}